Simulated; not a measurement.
{"formula": "RbAgPuCl6", "space_group": "P-31c", "property": "magnetic ordering temperature, exchange couplings and magnons", "method": {"name": "r²SCAN+U (U = 1 eV on Pu) fit to collinear orders' energies, with a classical Monte Carlo", "program": "The DFT code and UppASD 6.0.2", "known_error": "Our tests had too few crystals with such spins to give its error."}, "notes": ["These values belong to the calculated collinear order, which may well not be the real one, and another order would have others.", "The couplings are from the energies of collinear orders, with the relaxed crystal held. 9 runs were made, in cells of up to 36 atoms. The k-meshes have 15 to 48 points. The order's distortion, which is averaged out of the structure, is left out of these runs too. It lowers the calculated order, so the model can understate that order's stability and its ordering temperature.", "The Curie–Weiss temperature is much rougher than an ordering temperature, and can have the wrong sign where couplings compete.", "With the same couplings, quantum spins S would have mean-field and Curie–Weiss temperatures (S + 1)/S times as large as these classical ones.", "With a U the couplings and magnons may still be too strong. Classical spins order too low, which can hide that in the temperature.", "The remaining notes are on the crystal's structure and ground state.", "An order of f orbitals can distort a crystal far more here than it really does.", "r²SCAN+U can choose the wrong magnetic order, or give one to a crystal that really has none."], "caution": "Some of these results are doubtful; see the notes after them.", "structure": {"cell": {"a": 6.905, "c": 14.735}, "sites": [["Rb", "2b", 0, 0, 0], ["Ag", "2c", "1/3", "2/3", 0.25], ["Pu", "2d", "2/3", "1/3", 0.25], ["Cl", "12i", 0.0153, 0.367, 0.6472]], "relaxed_in": "r²SCAN+U (U = 1 eV on Pu)", "starting_structure": "a calculated one from the Alexandria database"}, "values": {"curie_temperature_K": null}, "ground_state": {"method": "r²SCAN+U", "program": "dft", "energy_above_hull_meV_per_atom": 14, "magnetic_order": "ferromagnetic", "kind_of_order_is_decided_in_this_method": false}, "notes_on_the_results": {"notes": ["Because of the f moments of Pu, none of the figures below is given as a value.", "They are fitted to E = −Σ J e·e over pairs of unit vectors, so a positive J favours parallel spins. There are 2 couplings, out to 8.4 Å, which take in those of longer bonds. The fit misses the energies by 0.00 meV per spin, where those energies span 0.37 meV per spin. The spins are Pu 4.0 μB, by the orders' net moments. Spin–orbit coupling is left out, and the functional describes the f moments of Pu badly, so what follows may be far from the truth.", "The chief couplings in meV, each with the first atom's number of such neighbours: Pu–Pu +0.09 (6 at 6.90 Å), 0.00 (6 at 8.38 Å).", "All of one atom's couplings add up to: Pu +0.55 meV.", "Cooled in UppASD, the model ends in another collinear order, under 0.01 meV per spin below this order. That gain is 0.9% of the cooled state's energy. In that state the Pu–Pu pairs at 8.38 Å that are parallel in this order have a mean cosine of −1.00.", "In a classical Monte Carlo (UppASD) the cooled state orders at 1.1 K, against 2.1 K in mean field. That state isn't the collinear order that was calculated. In one direction its order has next to no stiffness, since its layers or chains are hardly coupled or since couplings cancel, and a lone layer or chain of such spins never quite orders. So the Monte Carlo's figure is only an estimate: the temperature at which the order spreads across the finite sample that was simulated, or across one of its layers. Whether and where the real crystal orders would depend on its anisotropy and on quantum fluctuations, which are left out. The Curie–Weiss temperature is +2.1 K for these classical spins.", "The remaining notes are on the crystal's structure and ground state.", "The ground state's moments on plutonium are the spins alone, without the orbital moments that spin–orbit coupling brings. The real moments on plutonium, and their order, may be quite different, or they may vanish.", "The magnetic order is undecided, since the lowest states are too close to rank with confidence.", "An order of the f orbitals strains the crystal by up to 1.4% and shifts atoms by up to 0.05 Å, which is averaged out in the structure that is given."]}, "run_times": {"this_property": ["r²SCAN+U single point, 2 runs (18 atoms, 48 k-points, spin-polarised): 3.6 to 6.0 min each on 4 vCPUs (Intel Xeon).", "r²SCAN+U single point, 7 runs (36 atoms, spin-polarised): from 37 s (15 k-points) to 2.5 min (25 k-points) on 16 vCPUs, summing to 12 min.", "UppASD, classical Heisenberg Monte Carlo temperature scan with the model's ground state (2 spins and 12 couplings per cell, supercells of some thousands of spins): 48 s on 16 vCPUs (AMD EPYC).", "Together these used 4.0 vCPU-hours."]}}